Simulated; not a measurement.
{"formula": "La6AuTe2", "space_group": "P-62m", "property": "Bader charges", "method": {"name": "r²SCAN+rVV10, with Bader's analysis of the density", "program": "our DFT code", "known_error": "In our tests on over 100 crystals, our DFT code's and VASP's mean charges of an element differed by 0.01 e in the median, and by about 0.3 e at most, in perchlorates, where our DFT code's match a calculation with all the electrons."}, "notes": ["Sites are numbered by element in the order of the structure's list, and are given only where an element's atoms differ by 0.05 e or more.", "A Bader charge is not an oxidation state: in a salt it's usually smaller, and in an alloy it also counts how the atoms share the space.", "Our own script averages the atoms' charges, and gives any maximum of the density on a bond between two like atoms of a non-metal or metalloid to those atoms.", "The values leave out spin–orbit coupling."], "caution": "Some of these results are doubtful; see the notes after them.", "structure": {"cell": {"a": 8.89, "c": 4.147}, "sites": [["La", "3f", 0.4204, 0, 0], ["La", "3g", 0.7473, 0, 0.5], ["Au", "1a", 0, 0, 0], ["Te", "2d", "1/3", "2/3", 0.5]], "relaxed_in": "r²SCAN+rVV10", "starting_structure": "a calculated one from the Alexandria database"}, "values": {"mean_charges_e": null}, "ground_state": {"method": "r²SCAN+rVV10", "program": "our DFT code", "energy_above_hull_meV_per_atom": 19, "magnetic_order": "ferromagnetic", "kind_of_order_is_decided_in_this_method": false}, "notes_on_the_results": {"notes": ["A run for this analysis departs from the ground state's: a moment differs by 0.27 μB. So one of the two isn't converged, or they are in different states. For that reason its figures, which follow, don't count as the crystal's values.", "Bader charges, in e, as each element's mean: La +0.84, Au −1.97 and Te −1.54.", "Where an element's atoms differ, their charges by site are: La1 +0.79 and La2 +0.90.", "The atoms' regions have mean volumes, in Å³, of: La 29.0, Au 33.9 and Te 37.9.", "The remaining notes are on the crystal's structure and ground state.", "The magnetic order is undecided, since the lowest states are too close to rank with confidence. DFT often gives a metal weak moments that the real one lacks, so this one's may not be real.", "In its magnetic order, a distortion shifts atoms by up to 0.01 Å, which is averaged out in the structure that is given."]}, "run_times": {"this_property": ["Our DFT code, r²SCAN+rVV10 single point with Bader charges (9 atoms, 432 k-points, spin-polarised): 9.9 min on 16 vCPUs (AMD EPYC)."]}}